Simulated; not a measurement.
{"formula": "Ca3InN", "space_group": "Pm-3m", "property": "electric field gradients and quadrupole couplings", "method": {"name": "r²SCAN", "program": "dft", "known_error": "In our tests on 74 crystals, 83 quadrupole couplings of various elements lay typically 10% from the measured ones, and within 25% four times in five, though small ones can be far off."}, "notes": ["The gradients are for atoms at rest. Vzz is the tensor's principal value of largest size. A coupling is the size of eQVzz/h, for the isotope's tabulated quadrupole moment Q (Stone, IAEA, INDC(NDS)-0833, 2021).", "Spin–orbit coupling is left out, which can move the gradients at and beside In. In our tests it moved some heavy elements' by next to nothing, and Bi's in Bi₂Se₃ by over half."], "values": {"sites": {"Ca": {"Vzz_1e21_V_per_m2": -8.15, "asymmetry": 0.0, "Vzz_axis": "along ⟨100⟩ (towards a neighbouring N)", "isotope": "43Ca", "quadrupole_coupling_size_MHz": 8.04, "highest_NQR_line_MHz": 1.72}, "In": {"Vzz_1e21_V_per_m2": 0.0}, "N": {"Vzz_1e21_V_per_m2": 0.0}}}, "structure": {"cell": {"a": 4.926}, "sites": [["Ca", "3c", 0, 0.5, 0.5], ["In", "1a", 0, 0, 0], ["N", "1b", 0.5, 0.5, 0.5]], "relaxed_in": "r²SCAN", "starting_structure": "a calculated one from the Alexandria database"}, "ground_state": {"method": "r²SCAN", "program": "dft", "energy_above_hull_meV_per_atom": 52, "magnetic_order": "none"}, "notes_on_the_results": {"notes": ["Among the atoms of Ca, Vzz lies along 3 different directions."]}, "run_times": {"this_property": ["r²SCAN single point with electric field gradients, 2 runs (5 atoms): 8 s (1,458 k-points) and 13 s (3,456 k-points) on 4 vCPUs (AMD EPYC)."]}}